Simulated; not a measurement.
{"formula": "FePt3O8", "space_group": "P6_3mc", "property": "lattice thermal conductivity", "of": {"temperature_K": 600}, "method": {"name": "the phonons' Boltzmann equation with three-phonon, four-phonon and isotope scattering but none by electrons or spins, and wave-like tunnelling between branches, on forces from r²SCAN", "program": "The DFT code, phono3py 4.13 and FourPhonon 1.3, with our own scripts for the force constants", "known_error": "In our test on six metals, against the lattice's part in published calculations that have the electrons' scattering, three came within 15% and three were about 2 to 4 times too high, and four carbides and nitrides that we checked for their high values were 4 to 9 times too high."}, "notes": ["The crystal is taken as perfectly ordered, and any mixing of its elements on one kind of site, as in a solid solution, would usually lower the conductivity, and greatly if their masses differ widely.", "The conductivity is a mean over directions, for the perfect lattice as it is at 0 K, whether or not that survives to this temperature.", "The force constants were fitted to the forces in 58 randomly displaced supercells, without the long-range forces of Born charges, which need a gap.", "The forces are those of the ferromagnetic state that was calculated, at 0 K. Heat that the spins carry is left out, and so is their scattering of phonons. That scattering would lower the lattice's part, above all where the spins are disordered.", "In r²SCAN the crystal has no gap, or one of under 0.1 eV. Heat that electrons carry, which is most of a good metal's, is left out, and so is their scattering of phonons. In our test, InAs, InSb and black phosphorus, whose calculated gaps are under 0.1 eV, came within 13% of their measured conductivities. Cu, TiC and θ-TaN came within 15% of the lattice's part in published calculations that have that scattering, but W was 4 times as high. Al was about 2 to 3.5 times as high as published even without it. TiN, HfN, TaC and NbC, which were checked for their high values, were 4 to 9 times as high as published lattice parts.", "The strongest bonds set the cubic forces' share, which says little of a loosely held atom.", "The carriers' medians are weighted by the heat that each mode carries, and that of the free path needn't be the product of the other two. These medians follow whichever modes still carry the heat, so more scattering can raise them.", "The carriers' speed along a direction is only its part that way, and the figures that name no direction are of the mean.", "Branches are counted from the lowest at each wavevector.", "The phonons' mesh has 245 wavevectors, and a listed mode's share of the heat is that of all its equivalent wavevectors together. The modes nearest Γ also stand for the longer waves that the mesh misses, so their shares, and those of the lowest frequencies, depend on the mesh.", "Tunnelling between branches is in the conductivity, and is left out of the shares of the heat and of the medians.", "The heat capacity and the diffusivity too are the vibrations' alone.", "The supercells' electrons are smeared by 0.2 eV, which weakens any anomaly that comes from the Fermi surface.", "Wavevectors q are in the reciprocal axes of the conventional cell.", "The values leave out spin–orbit coupling.", "The remaining notes are on the crystal's structure and ground state.", "Without a U, r²SCAN can turn an insulating oxide or halide with moments into a metal.", "r²SCAN can give a metal moments that are too large, or that the real one lacks, and can choose the wrong order."], "caution": "The crystal's structure or ground state is in some doubt; see the notes after the results.", "values": {"conductivity_W_per_m_K": 8.5, "conductivity_by_axis_W_per_m_K": {"a": 11, "b": 11, "c": 4.0}, "isotopically_pure_conductivity_W_per_m_K": 8.6, "conductivity_in_100_nm_grains_W_per_m_K": 5.2, "conductivity_by_axis_within_one_100_nm_grain_W_per_m_K": {"a": 6.7, "b": 6.7, "c": 2.3}, "frequency_below_which_heat_is_carried_in_100_nm_grains_cm-1": {"50%": 76, "90%": 170}, "percent_of_heat_by_the_lowest_three_branches_in_100_nm_grains": 52, "lattice_thermal_diffusivity_mm2_per_s": 2.6, "isochoric_heat_capacity_MJ_per_m3_K": 3.25, "heat_carriers": {"median_free_path_nm": 52, "median_speed_km_per_s": 2.8, "median_lifetime_ps": 14, "percent_of_heat_capacity_that_carries_half_the_heat": 0.78}, "heat_carriers_along_the_best_direction": {"median_speed_km_per_s": 2.4, "median_lifetime_ps": 14, "percent_of_heat_capacity_that_carries_half_the_heat": 0.44}, "heat_carriers_along_the_worst_direction": {"median_speed_km_per_s": 1.6, "median_lifetime_ps": 27, "percent_of_heat_capacity_that_carries_half_the_heat": 0.2}, "frequency_below_which_heat_is_carried_cm-1": {"50%": 56, "90%": 141}, "percent_of_heat_by_frequency_cm-1": {"0 to 40": 24, "40 to 60": 30, "60 to 80": 12, "80 to 100": 13, "100 to 120": 7, "120 to 140": 3, "140 to 160": 3, "160 to 180": 4, "over 180": 4}, "percent_of_heat_by_branch": {"1": 20, "2": 24, "3": 21, "4": 4, "5": 13, "6": 3, "7 to 72": 14}, "modes_that_carry_the_most_heat": [{"branch": 3, "at": "q = (1/7, 0, 0)", "equivalent_wavevectors": 6, "frequency_cm-1": 50, "speed_km_per_s": 5.5, "lifetime_ps": 40, "percent_of_heat": 10.2}, {"branch": 2, "at": "q = (1/7, 0, 0)", "equivalent_wavevectors": 6, "frequency_cm-1": 28, "speed_km_per_s": 3.1, "lifetime_ps": 81, "percent_of_heat": 6.5}, {"branch": 1, "at": "q = (1/7, 0, 1/5)", "equivalent_wavevectors": 12, "frequency_cm-1": 28, "speed_km_per_s": 2.4, "lifetime_ps": 61, "percent_of_heat": 4.8}, {"branch": 3, "at": "q = (1/7, 0, 1/5)", "equivalent_wavevectors": 12, "frequency_cm-1": 57, "speed_km_per_s": 4.9, "lifetime_ps": 14, "percent_of_heat": 4.8}, {"branch": 2, "at": "q = (1/7, 0, 1/5)", "equivalent_wavevectors": 12, "frequency_cm-1": 33, "speed_km_per_s": 2.9, "lifetime_ps": 39, "percent_of_heat": 4.4}, {"branch": 1, "at": "q = (1/7, 0, 0)", "equivalent_wavevectors": 6, "frequency_cm-1": 22, "speed_km_per_s": 2.5, "lifetime_ps": 52, "percent_of_heat": 2.9}, {"branch": 5, "at": "q = (2/7, 0, 1/5)", "equivalent_wavevectors": 12, "frequency_cm-1": 100, "speed_km_per_s": 4.7, "lifetime_ps": 11, "percent_of_heat": 2.6}, {"branch": 5, "at": "q = (1/7, 1/7, 1/5)", "equivalent_wavevectors": 12, "frequency_cm-1": 88, "speed_km_per_s": 4.5, "lifetime_ps": 11, "percent_of_heat": 2.5}], "heat_capacity_weighted_anharmonic_linewidth_percent_of_frequency": 2.2, "cubic_forces_at_classical_thermal_displacements_percent_of_harmonic": 18, "four_phonon_percent_of_heat_carrying_phonons_scattering": 5, "tunnelling_percent_of_conductivity": 5}, "structure": {"cell": {"a": 6.112, "c": 8.683}, "sites": [["Fe", "2b", "1/3", "2/3", 0], ["Pt", "6c", 0.1678, 0.8322, 0.2964], ["O", "2a", 0, 0, 0.1852], ["O", "2b", "1/3", "2/3", 0.4096], ["O", "6c", 0.1625, 0.8375, 0.9113], ["O", "6c", 0.4769, 0.5231, 0.1676]], "relaxed_in": "r²SCAN", "starting_structure": "a calculated one from the Alexandria database"}, "ground_state": {"method": "r²SCAN", "program": "dft", "energy_above_hull_meV_per_atom": 94, "magnetic_order": "ferromagnetic"}, "notes_on_the_results": {"notes": ["The conductivity would be 5% higher without four-phonon scattering, and unchanged in the relaxation-time approximation.", "Our own correction for the longest sound waves, which phono3py's mesh samples poorly, gives 16% of the conductivity.", "The grains' walls are taken to scatter every phonon. The conductivity in grains includes 0.44 W/(m K) of tunnelling, which was calculated again with the walls' scattering added to the modes' widths. The values by axis within one grain include tunnelling.", "Tunnelling isn't calculated again for the mean values without four-phonon scattering and with one isotope of each element, but is held at 0.44 W/(m K).", "By the fitted force constants, the lowest optical mode at Γ is 64 cm⁻¹, moving the atoms mostly perpendicular to c, with 83% of its kinetic energy on Pt and 14% on O; and the lowest mode of the waves that double the cell, at A, is 44 cm⁻¹, moving the atoms mostly perpendicular to c, with 79% of its kinetic energy on Pt and 16% on O. A mode can be low because its atoms are heavy, so these shares needn't show which atom is held most loosely.", "A separate calculation of its harmonic spectrum, by frozen waves, found no imaginary mode at its own wavevectors.", "The remaining notes are on the crystal's structure and ground state.", "The Fe ions lie on a symmetry axis and, by a rough count from the net moment, may have their d level partly filled. Uniform strains that split it led to no clearly lower state, but no run started from a Jahn–Teller distortion that alternates from ion to ion. So r²SCAN could have missed a gap that needs such a distortion, or an order of the orbitals or charges."]}, "run_times": {"this_property": ["Drawing of randomly displaced supercells: 2 s on 4 vCPUs (Intel Xeon).", "r²SCAN single point, 62 runs (spin-polarised): from 53 s (72 atoms, 3×3×3 k-mesh) to 6.5 min (72 atoms, 4×4×4 k-mesh) on 16 vCPUs, summing to 2.4 h.", "phono3py and FourPhonon, phonon Boltzmann transport with three-phonon scattering and randomly sampled four-phonon processes, after a fit of force constants to given forces (24 atoms, 245 three-phonon q-points): 7.1 min on 16 vCPUs (Intel Xeon).", "Together these used 40 vCPU-hours."]}}